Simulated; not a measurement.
{"film": "amorphous In–Sn oxide (In:Sn = 9:1)", "defect": "one added H", "series": "Added H atoms in amorphous In–Sn oxide (In:Sn = 9:1), from site to site", "method": "Plane-wave PAW DFT in our DFT code, at the one k-point (¼, ¼, ¼) and at the film's own fixed lattice. r²SCAN found the structures, with the middle of a smooth cutoff at 330 eV in the searches and then at 540 eV. HSE06, DD-PBE0 and HISS are single points at those structures, at 510 eV. DD-PBE0 has 1/ε∞ = 0.242 of exact exchange, by the film's calculated ε∞, and HISS is a double range-separated hybrid. An even number of electrons was relaxed without spin, and then tested for a lower magnetic state in r²SCAN, but in the hybrids only at saddles with a narrow gap. \"HSE06, relaxed\" is no single point, but has each structure converged again in HSE06. At each charge DFT relaxed starting structures about the site, and for a full shell that stayed there a learned potential proposed more. The lowest form at the site was taken, which needn't be the lowest in the cell. Where hops were searched, it then settled, step by step, into any lower minimum that it reaches with its electrons kept, either over less than 0.2 eV or, if that minimum is no hop away, by a way no higher than its lowest hop. Values are for the settled form unless they say otherwise. H was searched throughout one sphere, of radius 3.5 Å about an O, so its forms lie at different places. At +1 it's a hydroxyl. At −1 it was searched as H⁻ on metal, and separately as a hydroxyl beside two electrons that metals trap within 4.2 Å of the H, and a level takes the lower of those in each method unless it says otherwise. That second search mostly began by drawing two metals together as the O between them made way, or by making room for a lone pair on any Sn, Sb or Ge. It had no learned potential, hops or settling, so how fast its form arises is unknown, and charge 0 wasn't started from it. A formation energy has the Fermi level at the conduction edge, counts O from ½O₂ and H from ½H₂ at rest, and has Kumagai and Oba's correction for a charge's images. A level (q/q′) is the Fermi level at which those charges tie. Levels are counted from the same method's conduction edge in the perfect cell, with its atoms at rest, so a negative one is in the gap and a positive one in the band. That edge is at Γ, from a 2×2×2 mesh. Electrons that spread over more than a quarter of the atoms are the band's, and give no value. Atoms' shares and charges, lengths and harmonic wavenumbers are r²SCAN's. A free energy adds the ideal gas and three modes for each atom that comes or goes, and no other change in the film's vibrations or edges. To see whether the glass itself had relaxed, each full shell's form was undone, with any missing O put back in the best of up to 25 holes. A form one hop away wasn't, and may include such a gain. It's the end of one of the lowest few hops, and others may end lower. A metal counts as bonded to O and to H within 2.65 and 2.45 Å for In and 2.6 and 2.35 Å for Sn. A bond to O is broken or made if it passes that by 0.15 Å on both sides. Coordinates are in Å from the O, the vacant site, the H or the middle of two H.", "film's_making": "The film is modelled by 6 cubic and periodic cells of 153 atoms, with no surface and no hydrogen of their own. They're fully oxidised (In at +3, Sn at +4), so no cation dopes them, and they have no carriers. A learned potential cooled each from a melt, at 30 K/ps from 1,900 to 700 K, at no pressure. Its cations began mixed at random, and cells so small can't show whether they would separate. 6 more of this film's cells were dropped for beginning to crystallise. r²SCAN relaxed the cells to zero pressure, though a cube keeps a shear stress, mostly of 1 to 2 GPa, and aged them: it put a vacancy (neutral, and +2) or a proton at each O, or a hydride beside each metal atom, relaxed, undid that and relaxed again, and kept forms that were over 0.04 eV lower with no O–O or metal–metal bond. A wider search can still find lower ones. A sputtered or ALD film isn't made so, and its structure may differ.", "known_errors": "A random sample of defects was repeated, across some tens of amorphous oxides of In or Sn with various other cations. At the same structures, 34 r²SCAN levels differed in VASP by 0.03 eV, and 70 formation energies by 0.05 (root mean squares; 2 and 4% of the gap). From each method's conduction edge, 136 levels lay on average 0.53 eV higher in r²SCAN than in the RPA with G₀W₀'s edge, and 0.38 higher in HSE06 (20 and 14% of G₀W₀'s gap). DD-PBE0's and HISS's differed from the RPA's by 2 and 4% of it (root mean squares), though their gaps are 19 and 23% wider. None of those was a one-electron level, or that of a hydroxyl's own search. At 16 sites in ten oxides with other cations than In, Ga and Zn, about 50% more starts were added to r²SCAN's search for a hydroxyl at −1. Fourteen kept their energy within 0.05 eV. One came out 0.09 eV higher, and one 0.74 lower, which lowers its level by about a third of r²SCAN's gap. The following tests are of the same methods in amorphous In–Ga–Zn oxides. At 34 sites r²SCAN's search was repeated with twice the effort and another seed. Of their 60 forms, 49 kept their energy within 0.05 eV. Seven came out lower, by up to 0.4 eV (about 30% of r²SCAN's gap), and four higher, by up to 0.75. Forms in five compositions were relaxed again in cells eight times as large, in r²SCAN at the lower cutoff and with no new search. Some bare vacancies then gave their electrons to the band, and fell by 0.4 to 1.5 eV (30% of r²SCAN's gap or more), so the small cell can hold forms that a film wouldn't. They were all three neutral ones whose filled level lay within 0.3 eV of the conduction edge, three of 13 from there to 0.7, and seven of nine at +1 within 0.6, but none of 13 deeper forms. With electrons kept at the defect, 39 levels moved by 0.05 eV (root mean square; 4% of that gap), and 81 formation energies by 0.06, but 20 others, in which more than five atoms move over 0.5 Å, by 0.18 (15%). Those tests were made before the hydroxyl was searched at −1. With about twice the starts its energy stayed within 0.05 eV at 17 of 24 sites, fell at six, by up to 0.3 eV (about 25% of r²SCAN's gap), and rose at one, by 0.4. A site then also starts from the whole cell's other minima, which lowered about one in eight, by a median of 0.3 eV and up to 1.2. Others may be missed by as much. In cells eight times as large, 20 forms with two electrons trapped beside one H were relaxed again too. Five of the nine whose filled level lay over r²SCAN's conduction edge or within 0.3 eV of it gave them to the band, but none of 11 deeper ones. With their electrons kept, their levels moved by 0.05 eV (root mean square; 3% of r²SCAN's gap). With the hydroxyl, 13 r²SCAN levels differed in VASP by 0.02 eV (2% of the gap), and 11 lay on average 0.57 eV over the RPA's, HSE06's 0.36 over, DD-PBE0's 0.04 under and HISS's 0.06 over (19, 12, 1 and 2% of G₀W₀'s gap). The correction for images puts its whole charge at the H, which by a model of two point charges lowers its level by about 0.02 eV.", "lab_check": "Nothing that this method gives for defects in this film has been checked against measurements. Against six measured amorphous oxides with Sn or Mg, HSE06's gaps were on average 31% too narrow, and HISS's and DD-PBE0's 12 and 15% off (root mean squares). What follows is of the same method in oxides of In, Ga and Zn alone. We found no measured thermodynamic level or formation energy of this defect in an amorphous film, so those and their trends with composition are unchecked. r²SCAN and HSE06 make H a shallow donor in crystalline ZnO, In₂O₃ and β-Ga₂O₃, as H or muonium is observed to be, while DD-PBE0 and HISS put its (+1/−1) level 0.3 eV under β-Ga₂O₃'s conduction edge. In dense amorphous InGaZnO₄ each method makes the lowest H⁺ stabler than the lowest H⁻ up to the conduction edge, in all eight cells, and in HSE06 no neutral atom was stable at any of 58 sites, as measured carriers and muons imply. A hydroxyl beside two trapped electrons, which was searched after that check, is stabler than the cell's lowest H⁺ at the edge in one of them in DD-PBE0 and HISS, and in none in r²SCAN or HSE06. With no bar set, H⁻'s filled level there (at the 50 or so sites where it stood out from the valence band) was on average 27% shallower in HSE06 than a measured state that grows with H but may be OH's, and 3 to 6% deeper in HISS and DD-PBE0. Five of hydrogen's harmonic wavenumbers in crystalline ZnO and In₂O₃ were 5.3% from measured ones in r²SCAN (root mean square, with the stretches' anharmonicity taken out), which just misses our bar of 5%. HSE06's gap of amorphous InGaZnO₄ is 21% under measured ones, and DD-PBE0's and HISS's are 8 to 9% over.", "cell": {"atoms": "In54 Sn6 O93", "side_Å": 12.61, "film's_density_g/cm³": 6.94}, "site": "cell 4, site 77, an O that was chosen at random, apart from its cell's others", "cell's_gap_eV": {"r²SCAN": 1.04, "HSE06": 1.98, "DD-PBE0": 2.59, "HISS": 2.89, "HSE06, relaxed": 2.07}, "calculated_static_permittivity_in_the_correction": 17.5, "charges": [{"charge": "+1", "starting_structures": "53, of which 11 went to another place or bonding", "hydrogen_is": "a hydroxyl", "hydrogen": [{"nearest_O_Å": 0.973, "next_O_Å": 2.15, "between_those_O_Å": 3.05, "nearest_O's_metals": "In at 2.19 Å (6 O), In at 2.29 Å (6 O), In at 2.30 Å (6 O)", "Bader_charge_e": 0.56}], "from_the_chosen_site_Å": 4.0, "film's_change": {"furthest_move": "O by 0.25 Å"}, "atoms_within_3.5_Å_xyz": "H 0.00 0.00 0.00; O 0.91 0.29 0.20; O -2.11 0.34 -0.22; In 0.80 0.31 2.39; In -1.27 0.95 -2.05; O 0.82 0.67 -2.40; In 2.08 -0.80 -1.43; O -0.25 -1.63 2.14; O 1.20 -2.49 -0.47; In 1.25 2.52 -0.21; In -2.20 -1.07 1.46; O -0.80 2.65 -0.82; O -1.41 0.76 2.48; O 0.75 2.43 1.88; In -1.75 2.40 1.13", "H's_wavenumbers_cm⁻¹": [3588, 1019, 700], "formation_energy_eV": {"r²SCAN": -1.49, "HSE06": -1.35, "DD-PBE0": -1.08, "HISS": -0.96, "HSE06, relaxed": -1.3}, "of_which_the_images'_correction_in_r²SCAN_eV": 0.09}, {"charge": "0", "searched_without": "any start from the hydroxyl beside trapped electrons, which with one electron may be a form too, and the lowest", "starting_structures": "2, of which 1 trapped their charge elsewhere in the film and 1 gave electrons to the conduction band", "no_form": "r²SCAN found none here, and the hybrids weren't tried."}, {"charge": "−1", "searched_as": "H⁻ on metal", "starting_structures": "45, of which 3 went to another place or bonding and 18 gave electrons to the conduction band", "hydrogen_is": "H on metal", "hydrogen": [{"nearest_O_Å": 2.46, "its_metals": "In at 1.86 Å (4 O), Sn at 1.90 Å (4 O)", "Bader_charge_e": -0.42}], "from_the_chosen_site_Å": 3.46, "film's_change": {"furthest_move": "O by 1.45 Å", "move_over_0.5_Å": "7 O, 1 Sn and 1 In", "bonds_broken": "5 In–O and 2 Sn–O", "bonds_made": "2 In–O"}, "atoms_within_3.5_Å_xyz": "H 0.00 0.00 0.00; In 0.82 1.49 -0.77; Sn 0.16 0.15 1.89; O 0.78 -2.26 -0.57; O -1.44 1.33 1.56; O 2.15 0.04 1.51; O 1.03 0.15 -2.48; O -0.74 -1.61 2.34; In -1.01 -2.85 0.31; O 1.03 2.64 1.14; O -2.66 -1.65 0.16; In 2.74 -1.67 0.34; O -2.68 1.13 -1.39; In -3.17 0.42 0.53; In 0.41 -1.86 -2.65; O -0.08 3.12 -1.52", "H's_wavenumbers_cm⁻¹": [1360, 1184, 729], "formation_energy_eV": {"r²SCAN": 1.8, "HSE06": 1.82, "DD-PBE0": 1.53, "HISS": 1.56, "HSE06, relaxed": 1.82}, "of_which_the_images'_correction_in_r²SCAN_eV": 0.04, "a_lower_form_one_hop_away": {"hop": "from H on metal to a hydroxyl", "barrier_in_r²SCAN_eV": 1.0, "formation_energy_eV": {"r²SCAN": 0.94, "HSE06": 0.89, "DD-PBE0": 0.59, "HISS": 0.68, "HSE06, relaxed": 0.87}}}, {"charge": "−1", "searched_as": "a hydroxyl beside two trapped electrons", "starting_structures": "98, of which 73 gave electrons to the conduction band, 7 went to another place or bonding and 1 trapped their charge elsewhere in the film", "hydrogen_is": "a hydroxyl", "hydrogen": [{"nearest_O_Å": 0.991, "next_O_Å": 1.72, "between_those_O_Å": 2.71, "nearest_O's_metals": "In at 2.17 Å (6 O), In at 2.20 Å (6 O), In at 2.50 Å (6 O)", "Bader_charge_e": 0.6}], "trapped_electrons": {"of_the_highest_filled_level": "Sn with 3 O has 19% (and gains 0.87 e), In with 4 O has 9% (and gains 0.36 e)", "closest_of_those_metals": "Sn–In at 2.74 Å, against 3.13 in the perfect film"}, "from_the_chosen_site_Å": 2.23, "film's_change": {"furthest_move": "O by 1.86 Å", "move_over_0.5_Å": "8 O, 1 In and 1 Sn", "bonds_broken": "7 In–O and 3 Sn–O", "bonds_made": "5 In–O and 1 Sn–O"}, "atoms_within_3.5_Å_xyz": "H 0.00 0.00 0.00; O -0.51 -0.23 0.82; O 1.01 0.34 -1.36; In 1.87 -1.41 -0.81; O 2.33 0.19 1.14; In -2.09 1.29 0.86; O -1.41 -1.47 -1.65; In 0.66 0.33 2.55; In -0.65 0.37 -2.61; O -1.90 1.49 -1.25; In 1.95 1.96 0.01; In -1.91 -2.22 0.24; O 0.42 2.55 1.74; O 0.66 3.08 -1.18; O -3.19 -0.64 1.00; Sn 1.57 -2.67 1.61", "H's_wavenumbers_cm⁻¹": [3147, 1106, 1046], "trapped_electrons'_Kohn–Sham_level_eV": {"r²SCAN": -0.56, "HSE06": -1.22, "DD-PBE0": -1.82, "HISS": -1.92, "HSE06, relaxed": -1.31}, "formation_energy_eV": {"r²SCAN": 0.94, "HSE06": 0.89, "DD-PBE0": 0.59, "HISS": 0.68, "HSE06, relaxed": 0.87}, "of_which_the_images'_correction_in_r²SCAN_eV": 0.05, "relaxed_at_+1,_in_r²SCAN_at_the_lower_cutoff": {"over_the_form_given_at_+1_eV": 1.27, "film's_furthest_atom_from_its_first_place_Å": 1.26}}], "level_(+1/−1)_from_the_conduction_edge_eV": {"r²SCAN": 1.22, "HSE06": 1.12, "DD-PBE0": 0.84, "HISS": 0.82, "HSE06, relaxed": 1.08}, "that_level_with_each_form_at_−1_eV": {"searched as H⁻ on metal": {"r²SCAN": 1.65, "HSE06": 1.58, "DD-PBE0": 1.3, "HISS": 1.26, "HSE06, relaxed": 1.56}, "searched as a hydroxyl beside two trapped electrons": {"r²SCAN": 1.22, "HSE06": 1.12, "DD-PBE0": 0.84, "HISS": 0.82, "HSE06, relaxed": 1.08}}, "that_level_with_the_lower_forms_one_hop_away_eV": {"r²SCAN": 1.22, "HSE06": 1.12, "DD-PBE0": 0.84, "HISS": 0.82, "HSE06, relaxed": 1.08}, "stable_charge_at_the_conduction_edge,_before_any_hop": {"r²SCAN": "+1", "HSE06": "+1", "DD-PBE0": "+1", "HISS": "+1", "HSE06, relaxed": "+1"}, "those_methods_agree_on_it": true, "notes": ["At charge +1, it settled outside the places or the bonding that were searched, and the values are for where it went.", "In the first form at −1, the film doesn't go back once the defect is undone, but in r²SCAN stays 0.19 eV over where it began.", "In the second form at −1, the film doesn't go back once the defect is undone, but in r²SCAN stays 0.40 eV over where it began."], "note_on_the_runs": "A run of rough relaxations has up to four, with the time of all and the steps of the longest.", "run_times": ["rough r²SCAN relaxations of a search, in our DFT code, 59 runs (153 to 154 atoms): 58 to 1,918 s each on 4 vCPUs (AMD EPYC, Intel Xeon).", "relaxations with a learned potential, and not DFT, 2 runs (154 atoms): 7 s each on one shared H100.", "r²SCAN relaxation and single point, in our DFT code, 6 runs (153 to 154 atoms): 145 to 469 s each on 8 vCPUs (AMD EPYC, Intel Xeon).", "single points in HSE06, DD-PBE0, HISS, with the search for lower states, in our DFT code, 4 runs (153 to 154 atoms): 34 to 40 s each on one H100.", "HSE06 relaxation and single point, in our DFT code, 4 runs (153 to 154 atoms): 22 to 27 s each on one H100.", "r²SCAN force constants by finite differences, in our DFT code, 3 runs (154 atoms): 234 to 685 s each on 8 vCPUs (Intel Xeon).", "the molecule H₂ in each method, in our DFT code (2 atoms): 97 s on 8 vCPUs (AMD EPYC).", "single points in r²SCAN, HSE06, DD-PBE0, HISS, with the search for lower states, in our DFT code (153 atoms): 103 s on one H100.", "single points in HSE06, with the search for lower states, in our DFT code (153 atoms): 47 s on one H100."]}